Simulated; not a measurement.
{"material": "amorphous SiO₂/largely crystalline HfO₂ with an oxide layer of 75% Ge and 25% Ba", "family": "dipole layers between amorphous silica and largely crystalline hafnia", "design": {"dopant": "Ba", "codopant": "Ge", "share": 75}, "added_cations_1e14_per_cm2": {"Ba": 1.81, "Ge": 5.44}, "method": "Learned potentials made this structure. NEP89 quenched the two films, and PET-MAD relaxed them, and then, with every mass set to 25 u, melted the middle of the stack at 5000 K, held it at 3200 K for 4.5 ps, cooled it to 1400 K in 9 ps and then to 100 K, and relaxed it. r²SCAN at 500 eV (PAW, Γ point, dipole correction) then relaxed it for up to 12 steps, towards 0.12 eV/Å. Atoms tagged 0 stayed where the potentials put them, and those tagged 2 moved as one body. The undoped stacks' and crystalline oxides' values were calculated beforehand in the DFT code, with the same PAW files. A threshold shift is the vacuum step of a blank, which is the same stack with a layer of HfO₂, less this stack's.", "check_against_measurements": "This method missed its check: for six elements, differences between mean shifts were 0.32 V off, where 0.25 was allowed and predicting no change gives 0.44. That supports a large change's direction, and not its size. The other quantities are unchecked. No measured shift was compared for Ba. No measured shift was compared for Ge.", "limits": "There is no silicon channel, gate metal or fixed charge, and the layer was put at the interface by hand. The potentials have no explicit long-range electrostatics. PET-MAD's energies favour large dipoles more than r²SCAN's do, so it probably exaggerates differences between layers. The slab's free faces can set its gap. The melt's height is fixed by an assumed volume for each oxide, which the added thickness mostly repeats.", "note": "This is one small glass. Its step scatters from glass to glass by 0.6 to 1.2 V, depending on the layer, so only the mean of many is a prediction. A state's shares are as the DFT code divides it among the atoms, and another division would give other shares.", "zero_of_the_shifts": "The blank only adds HfO₂ to HfO₂, which should shift nothing, yet its vacuum step lies 0.26 ± 0.05 V from that of the stack with no layer, for an unknown cause. So the zero of these shifts is unsure by about that much, and those from the blank were mostly more negative than the measured ones.", "threshold_shift_of_all_cells_V": {"mean": -0.513, "standard_error": 0.077, "cells": 126, "mean_from_the_stack_with_no_layer": -0.243}, "r2SCAN": {"vacuum_step_hafnia_less_silica_eV": 0.236, "slab_gap_eV": 3.032, "highest_filled_state_shares": {"O": 0.96, "Si": 0.0, "Hf": 0.0, "Ge": 0.03, "Ba": 0.01}, "lowest_empty_state_shares": {"O": 0.68, "Si": 0.21, "Hf": 0.02, "Ge": 0.05, "Ba": 0.04}, "threshold_shift_V": -1.926, "largest_force_left_eV_per_angstrom": 1.266, "dopants": {"Ba": {"effective_coordination_number": 6.6, "oxygen_bond_angstrom": 2.776, "share_of_its_oxygens_on_Si": 0.5, "share_of_its_oxygens_on_Hf": 0.5}, "Ge": {"effective_coordination_number": 4.22, "oxygen_bond_angstrom": 1.78, "share_of_its_oxygens_on_Si": 0.28, "share_of_its_oxygens_on_Hf": 0.64}}, "Si_O_Si_bridges": 42, "oxygens_on_one_Si": 12, "O_O_bonds": 0}, "structure_from_the_learned_potentials": {"cell_angstrom": [10.5, 10.5, 29.0], "elements": "O O O O O O O O O Si O O Si Si O Si Si Si O O O O O O O Si O O O O O Si O O O O O O O O O O Si Si Si O Si O O O Si O O O Si Si O O Si Si Si O Si O Si Si O O Si O Si Si O Hf O O O O O O O Hf Hf O O O Hf Hf O Hf O O O Hf Hf O Hf O O O Hf O O O O O O Hf O O O O Hf O O Hf O Hf Hf O O O O Hf O Hf O O O O O Hf O Hf Hf O Hf Hf O Hf O Hf O O O Ge Ge Ge O O O O O O O O O Ge Ge O Ba Ge Ba O O O", "tags": "1001000100101011101011011101100011011110001100100000001011101111101100002221211212211121211222111111121212112122211111221221121112222212212221221111111111111111111111", "positions_angstrom": [[2.33, 2.094, 10.38], [7.977, 2.748, 6.753], [0.426, 9.484, 7.335], [2.09, 10.036, 13.872], [2.584, 2.646, 5.625], [4.185, 0.449, 6.086], [9.515, 9.741, 5.148], [1.648, 5.605, 9.777], [2.039, 4.202, 7.652], [7.746, 1.691, 7.948], [0.19, 6.348, 11.69], [6.371, 1.012, 7.492], [3.098, 1.303, 9.181], [0.568, 9.525, 5.709], [4.576, 1.949, 8.989], [5.325, 5.13, 9.594], [1.584, 5.605, 11.408], [9.56, 9.828, 8.123], [5.894, 1.31, 11.287], [1.297, 8.131, 5.211], [8.641, 5.934, 10.05], [3.373, 10.314, 9.684], [8.597, 4.931, 5.511], [8.652, 7.939, 11.691], [7.316, 2.283, 9.41], [2.17, 2.552, 11.97], [0.085, 3.268, 6.123], [5.695, 9.02, 10.565], [5.705, 6.302, 10.646], [8.351, 9.051, 7.368], [9.152, 0.88, 7.953], [5.559, 10.349, 6.744], [0.994, 1.564, 12.511], [8.49, 5.197, 12.526], [2.138, 6.81, 7.387], [0.166, 9.66, 12.023], [9.731, 9.305, 9.62], [6.792, 10.226, 13.24], [1.418, 3.994, 11.758], [9.245, 4.48, 8.095], [2.243, 1.184, 7.778], [7.773, 6.522, 7.462], [9.072, 6.363, 11.577], [4.924, 7.644, 11.139], [9.147, 3.828, 6.587], [1.614, 5.299, 5.329], [5.744, 2.334, 10.065], [8.038, 7.598, 5.126], [1.598, 0.23, 5.376], [6.657, 4.666, 8.722], [1.607, 3.85, 6.133], [4.051, 5.562, 8.645], [10.165, 6.702, 6.491], [6.602, 9.758, 5.605], [7.19, 0.828, 12.183], [1.216, 6.734, 6.052], [9.995, 0.222, 14.275], [4.776, 7.844, 12.746], [4.502, 9.196, 9.436], [2.69, 1.112, 6.208], [1.059, 4.68, 15.07], [2.976, 6.272, 11.936], [9.323, 9.338, 11.202], [3.74, 7.85, 9.973], [0.742, 0.067, 13.26], [8.066, 5.465, 8.643], [5.215, 3.793, 10.532], [8.357, 0.158, 11.22], [8.619, 6.443, 6.09], [5.19, 9.317, 7.976], [2.451, 5.576, 8.4], [8.099, 9.102, 5.756], [5.561, 3.978, 22.057], [4.091, 7.478, 23.444], [2.796, 2.232, 23.819], [9.432, 7.4, 18.038], [5.238, 9.228, 23.87], [1.942, 5.679, 20.17], [10.358, 3.864, 14.326], [8.091, 3.98, 21.867], [1.68, 2.222, 20.242], [6.678, 5.728, 22.348], [1.427, 2.231, 22.344], [9.266, 2.011, 19.634], [6.447, 1.224, 18.008], [1.492, 7.465, 18.255], [1.428, 9.23, 22.342], [0.269, 5.762, 18.29], [10.489, 2.228, 23.871], [2.802, 0.337, 19.74], [6.816, 2.356, 20.276], [2.796, 9.233, 23.817], [2.795, 5.734, 23.818], [4.091, 0.478, 23.447], [0.36, 2.371, 18.405], [4.679, 4.166, 18.967], [2.924, 3.832, 19.761], [4.179, 9.259, 19.952], [1.274, 0.474, 18.476], [0.297, 2.004, 16.461], [2.8, 7.514, 19.758], [2.841, 7.48, 21.86], [1.596, 9.153, 20.211], [5.236, 5.728, 23.87], [3.902, 9.585, 17.439], [8.046, 5.731, 23.823], [4.097, 1.847, 19.439], [2.9, 9.304, 15.614], [0.311, 3.981, 22.058], [3.385, 7.453, 15.086], [0.312, 7.48, 22.057], [10.49, 9.23, 23.87], [9.342, 7.48, 23.45], [6.625, 7.782, 14.808], [0.53, 5.5, 16.319], [6.744, 2.517, 16.349], [9.583, 4.045, 18.173], [0.226, 9.122, 18.132], [4.09, 3.977, 23.448], [8.091, 0.48, 21.865], [6.898, 9.319, 20.286], [8.047, 2.232, 23.824], [8.093, 7.479, 21.865], [8.484, 3.703, 13.93], [9.507, 5.795, 19.968], [6.678, 2.23, 22.35], [4.315, 7.077, 18.566], [6.698, 8.168, 18.11], [9.144, 10.484, 17.38], [2.841, 0.48, 21.861], [5.563, 0.48, 22.058], [9.344, 0.478, 23.448], [0.312, 0.48, 22.054], [1.426, 5.731, 22.344], [8.267, 4.164, 19.706], [5.238, 2.229, 23.874], [6.679, 9.229, 22.347], [8.028, 0.392, 19.529], [5.565, 7.479, 22.056], [9.341, 3.979, 23.451], [8.047, 9.232, 23.822], [8.111, 7.564, 19.644], [2.838, 3.98, 21.863], [10.488, 5.73, 23.872], [7.261, 4.218, 15.313], [5.642, 2.644, 18.985], [3.802, 3.446, 14.483], [5.07, 8.71, 18.486], [1.641, 3.958, 18.28], [1.016, 9.437, 16.332], [4.432, 5.072, 14.121], [7.934, 2.238, 12.6], [4.611, 9.991, 14.768], [9.325, 9.377, 19.693], [6.931, 3.695, 18.006], [1.645, 5.706, 13.933], [8.286, 1.825, 15.351], [5.765, 8.977, 14.011], [9.7, 0.8, 15.905], [2.323, 3.649, 15.367], [9.745, 2.71, 10.633], [3.285, 6.381, 13.721], [5.897, 6.148, 16.5], [4.972, 2.624, 15.447], [7.007, 5.771, 20.135], [3.459, 2.652, 12.911]]}, "structure_after_r2SCAN": {"cell_angstrom": [10.5, 10.5, 29.0], "elements": "O O O O O O O O O Si O O Si Si O Si Si Si O O O O O O O Si O O O O O Si O O O O O O O O O O Si Si Si O Si O O O Si O O O Si Si O O Si Si Si O Si O Si Si O O Si O Si Si O Hf O O O O O O O Hf Hf O O O Hf Hf O Hf O O O Hf Hf O Hf O O O Hf O O O O O O Hf O O O O Hf O O Hf O Hf Hf O O O O Hf O Hf O O O O O Hf O Hf Hf O Hf Hf O Hf O Hf O O O Ge Ge Ge O O O O O O O O O Ge Ge O Ba Ge Ba O O O", "tags": "1001000100101011101011011101100011011110001100100000001011101111101100002221211212211121211222111111121212112122211111221221121112222212212221221111111111111111111111", "positions_angstrom": [[2.321, 2.114, 10.351], [7.977, 2.748, 6.753], [0.426, 9.484, 7.335], [1.836, 10.315, 13.953], [2.584, 2.646, 5.625], [4.185, 0.449, 6.086], [9.515, 9.741, 5.148], [1.625, 5.704, 9.756], [2.039, 4.202, 7.652], [7.746, 1.691, 7.948], [-0.005, 6.324, 11.643], [6.371, 1.012, 7.492], [3.09, 1.322, 9.174], [0.568, 9.525, 5.709], [4.532, 2.019, 8.902], [5.326, 5.135, 9.599], [1.422, 5.653, 11.363], [9.56, 9.828, 8.123], [5.731, 1.226, 11.168], [1.297, 8.131, 5.211], [8.581, 5.96, 10.04], [3.42, 10.346, 9.683], [8.597, 4.931, 5.511], [8.491, 7.995, 11.666], [7.268, 2.285, 9.396], [2.005, 2.568, 11.9], [0.085, 3.268, 6.123], [5.819, 9.035, 10.463], [5.713, 6.296, 10.65], [8.351, 9.051, 7.368], [9.152, 0.88, 7.953], [5.559, 10.349, 6.744], [0.748, 1.634, 12.351], [8.185, 5.281, 12.486], [2.138, 6.81, 7.387], [0.023, 9.652, 12.081], [9.661, 9.336, 9.638], [6.632, 10.252, 13.249], [1.306, 4.036, 11.672], [9.245, 4.48, 8.095], [2.243, 1.184, 7.778], [7.773, 6.522, 7.462], [8.883, 6.417, 11.587], [5.056, 7.71, 11.146], [9.147, 3.828, 6.587], [1.614, 5.299, 5.329], [5.684, 2.329, 10.012], [8.038, 7.598, 5.126], [1.598, 0.23, 5.376], [6.657, 4.666, 8.722], [1.607, 3.85, 6.133], [4.051, 5.562, 8.645], [10.165, 6.702, 6.491], [6.602, 9.758, 5.605], [6.992, 0.822, 12.16], [1.216, 6.734, 6.052], [9.68, 0.465, 14.14], [4.873, 7.924, 12.694], [4.536, 9.216, 9.448], [2.69, 1.112, 6.208], [0.49, 4.599, 15.084], [2.681, 6.371, 12.102], [9.201, 9.392, 11.211], [3.8, 7.886, 10.045], [0.503, 0.209, 13.244], [8.066, 5.465, 8.643], [5.204, 3.79, 10.523], [8.246, 0.223, 11.255], [8.619, 6.443, 6.09], [5.19, 9.317, 7.976], [2.451, 5.576, 8.4], [8.099, 9.102, 5.756], [4.828, 4.191, 22.007], [3.358, 7.692, 23.394], [2.062, 2.444, 23.769], [8.988, 7.569, 17.987], [4.505, 9.441, 23.82], [1.252, 5.878, 20.092], [9.827, 3.841, 14.222], [7.357, 4.193, 21.817], [1.0, 2.472, 20.201], [5.944, 5.941, 22.297], [0.694, 2.444, 22.294], [8.601, 2.162, 19.546], [5.9, 1.347, 18.022], [1.021, 7.611, 18.124], [0.695, 9.443, 22.292], [-0.263, 5.931, 18.257], [9.756, 2.441, 23.821], [2.083, 0.584, 19.759], [6.122, 2.567, 20.239], [2.063, 9.446, 23.766], [2.061, 5.947, 23.768], [3.358, 0.691, 23.397], [-0.263, 2.585, 18.372], [4.053, 4.338, 18.872], [2.3, 4.055, 19.719], [3.383, 9.552, 19.859], [0.63, 0.696, 18.42], [-0.325, 2.24, 16.431], [2.186, 7.744, 19.717], [2.108, 7.693, 21.809], [0.862, 9.353, 20.137], [4.503, 5.94, 23.819], [3.847, 9.438, 17.31], [7.312, 5.944, 23.773], [3.435, 2.027, 19.349], [2.69, 9.429, 15.64], [-0.422, 4.194, 22.007], [3.0, 7.535, 15.039], [-0.421, 7.694, 22.006], [9.756, 9.443, 23.82], [8.609, 7.693, 23.399], [6.399, 7.888, 14.99], [-0.067, 5.464, 16.288], [6.237, 2.582, 16.332], [8.985, 4.238, 18.194], [-0.293, 9.302, 18.0], [3.357, 4.19, 23.397], [7.358, 0.693, 21.815], [5.968, 9.533, 20.105], [7.314, 2.445, 23.774], [7.359, 7.692, 21.815], [7.925, 3.787, 13.931], [8.886, 5.99, 19.914], [5.945, 2.443, 22.299], [3.945, 7.242, 18.986], [6.292, 8.092, 18.126], [8.678, 10.493, 17.084], [2.108, 0.693, 21.811], [4.83, 0.693, 22.007], [8.61, 0.691, 23.398], [-0.421, 0.693, 22.003], [0.693, 5.944, 22.293], [7.602, 4.356, 19.678], [4.504, 2.442, 23.824], [5.946, 9.442, 22.297], [7.333, 0.618, 19.567], [4.832, 7.692, 22.006], [8.608, 4.192, 23.401], [7.314, 9.445, 23.772], [7.629, 7.675, 19.564], [2.105, 4.193, 21.813], [9.755, 5.943, 23.822], [6.631, 4.28, 15.258], [4.992, 2.811, 18.9], [3.295, 3.388, 14.579], [4.778, 8.858, 18.785], [1.083, 4.116, 18.208], [0.801, 9.592, 16.343], [3.899, 5.033, 14.308], [7.554, 2.33, 12.547], [4.342, 10.023, 14.614], [8.583, 9.584, 19.571], [6.339, 3.823, 17.952], [1.122, 5.667, 14.012], [7.766, 1.962, 15.238], [5.585, 8.994, 14.023], [9.224, 0.977, 15.756], [1.733, 3.523, 15.317], [9.438, 2.992, 10.887], [2.722, 6.286, 13.89], [5.295, 6.291, 16.592], [4.393, 2.56, 15.608], [6.379, 5.93, 20.094], [3.207, 2.647, 12.951]]}, "run_times": ["melt and quench of 2 cells with the learned potential PET-MAD, 64 runs (166 atoms): 2,185 to 6,612 s each on 4 vCPUs (AMD EPYC, Intel Xeon).", "r²SCAN relaxation, 128 runs (166 atoms): 106 to 1,053 s each on 16 vCPUs (AMD EPYC, Intel Xeon).", "HSE06 single point, 4 runs (166 atoms): 388 to 528 s each on 16 vCPUs (AMD EPYC)."]}